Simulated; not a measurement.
{"formula": "Rb4Pu3ZrS8", "space_group": "R-3m", "property": "plasma frequency and Fermi velocity", "method": {"name": "r²SCAN+rVV10", "program": "The DFT code and BoltzTraP2 26.3.1", "known_error": "In our tests on 28 metals, its plasma frequencies missed the measured ones by 13% in the median and were mostly too high, most of all in the magnets Fe and FeSn, at 1.7 and 2.6 times the measured."}, "notes": ["BoltzTraP2 interpolated the bands from 2635 irreducible k-points. The sums over the Fermi surface are at 300 K, without spin–orbit coupling. The plasma frequency is Drude's, unscreened. All electrons are taken to have one mean free path λ, which isn't calculated. Correlations that make electrons heavier are left out.", "In reality an actinide's 5f bands are much changed by spin–orbit coupling and by correlation, which are left out, so these figures are only a rough guide wherever those bands reach the Fermi level.", "These are the figures of the magnetic order that is given, and can change much with that order.", "The remaining notes are on the crystal's structure and ground state.", "A partly filled 5f shell has several states in r²SCAN, and a calculation can end in one that is up to 0.1 eV per atom above the lowest, with another gap and another ranking of the magnetic orders. In our tests, r²SCAN's volumes for metals with moments on plutonium ran from 6% too small to 10% too large.", "The ground state's moments on plutonium are the spins alone, without the orbital moments that spin–orbit coupling brings. The real moments on plutonium, and their order, may be quite different, and in many such metals they vanish.", "DFT can miss strong correlation in the 5f bands of plutonium, so the real states at the Fermi level may be quite different.", "r²SCAN+rVV10 can give a metal moments that are too large, or that the real one lacks, and can choose the wrong order."], "caution": "The crystal's structure or ground state is in some doubt; see the notes after the results.", "values": {"plasma_frequency_eV": 0.76, "rms_fermi_velocity_1e5_m_per_s": 1.02, "resistivity_times_mean_free_path_1e-16_ohm_m2": 115, "lowest_plasma_frequency_eV": 0.5, "highest_plasma_frequency_eV": 0.86, "resistivity_times_mean_free_path_along_best_axis_1e-16_ohm_m2": 89.1, "resistivity_times_mean_free_path_along_worst_axis_1e-16_ohm_m2": 273, "spin_polarisation_of_current_percent": 100}, "structure": {"cell": {"a": 8.149, "c": 22.733}, "sites": [["Rb", "3a", 0, 0, 0], ["Rb", "9e", 0.5, 0, 0], ["Pu", "9d", 0.5, 0, 0.5], ["Zr", "3b", 0, 0, 0.5], ["S", "6c", 0, 0, 0.2335], ["S", "18h", 0.1561, 0.8439, 0.5637]], "relaxed_in": "r²SCAN+rVV10", "starting_structure": "a calculated one from the Alexandria database"}, "ground_state": {"method": "r²SCAN+rVV10", "program": "dft", "energy_above_hull_meV_per_atom": 17, "magnetic_order": "ferromagnetic", "kind_of_order_is_decided_in_this_method": false}, "notes_on_the_results": {"notes": ["The plasma frequency is 0.86 eV in the ab plane and 0.50 along c, with a root mean square of 0.76.", "The resistivity times λ is 89.1 × 10⁻¹⁶ Ω m² in the ab plane and 273 along c, with a harmonic mean of 115.", "The mean plasma frequency is 0.76 eV for the majority spin and 0.01 eV for the minority spin, which add in squares. In these sums the two spins have 0.58 and 0.00 states per eV and atom. With one relaxation time, the current's spin polarisation is 100%, in favour of the majority spin.", "The remaining notes are on the crystal's structure and ground state.", "The magnetic order is undecided, since the lowest states are too close to rank with confidence.", "Spin–orbit coupling takes the ground state's density of states at the Fermi level from 0.54 to 0.77 per eV per atom. So large a change may come from a sharp peak, and is then unreliable."]}, "run_times": {"this_property": ["r²SCAN+rVV10 single point with band energies, 18 runs (16 atoms, 8×8×8 k-mesh, spin-polarised): from 67 s (bands at 55 k-points) to 14 min (bands at 366 k-points) on 16 vCPUs, summing to 1.7 h.", "BoltzTraP2, band interpolation and Boltzmann transport, 6 runs (16 atoms, 11 bands): from 3 s (28 irreducible k-points) to 81 s (2,635 irreducible k-points) on 4 vCPUs (AMD EPYC), summing to 1.8 min.", "Together these used 27 vCPU-hours."]}}